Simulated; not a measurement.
{"formula": "C4H7N9", "space_group": "P2_1/c", "property": "electric field gradients and quadrupole couplings", "method": {"name": "r²SCAN+rVV10", "program": "dft", "known_error": "In our tests on 74 crystals, 83 quadrupole couplings of various elements lay typically 10% from the measured ones, and within 25% four times in five, though small ones can be far off."}, "notes": ["The gradients are for atoms at rest. Vzz is the tensor's principal value of largest size. A coupling is the size of eQVzz/h, for the isotope's tabulated quadrupole moment Q (Stone, IAEA, INDC(NDS)-0833, 2021). A site's number counts its element's sites in the structure's order.", "Our tests had no ²H, and no ¹⁴N in a molecule. Where water or a CH₃, NH₃ or NH₄ group turns, a measured coupling is an average, and can be far smaller.", "The remaining notes are on the crystal's structure and ground state.", "In a crystal of molecules, the gap in r²SCAN+rVV10 was typically 35 to 45% narrower than by G₀W₀ in our tests."], "caution": "Some of these results are doubtful; see the notes after them.", "values": {"sites": {"C1": {"Vzz_1e21_V_per_m2": 4.2, "asymmetry": 0.13}, "C2": {"Vzz_1e21_V_per_m2": 0.74, "asymmetry": 0.89}, "C3": {"Vzz_1e21_V_per_m2": 4.28, "asymmetry": 0.05}, "C4": {"Vzz_1e21_V_per_m2": 0.77, "asymmetry": 0.5}, "H1": {"Vzz_1e21_V_per_m2": 2.78, "asymmetry": 0.06, "isotope": "2H", "quadrupole_coupling_size_MHz": 0.192, "highest_NQR_line_MHz": 0.147}, "H2": {"Vzz_1e21_V_per_m2": 2.77, "asymmetry": 0.07, "isotope": "2H", "quadrupole_coupling_size_MHz": 0.191, "highest_NQR_line_MHz": 0.147}, "H3": {"Vzz_1e21_V_per_m2": 2.69, "asymmetry": 0.08, "isotope": "2H", "quadrupole_coupling_size_MHz": 0.186, "highest_NQR_line_MHz": 0.143}, "H4": {"Vzz_1e21_V_per_m2": 2.75, "asymmetry": 0.09, "isotope": "2H", "quadrupole_coupling_size_MHz": 0.19, "highest_NQR_line_MHz": 0.147}, "H5": {"Vzz_1e21_V_per_m2": 2.68, "asymmetry": 0.07, "isotope": "2H", "quadrupole_coupling_size_MHz": 0.185, "highest_NQR_line_MHz": 0.142}, "H6": {"Vzz_1e21_V_per_m2": 2.74, "asymmetry": 0.08, "isotope": "2H", "quadrupole_coupling_size_MHz": 0.19, "highest_NQR_line_MHz": 0.146}, "H7": {"Vzz_1e21_V_per_m2": 2.59, "asymmetry": 0.27, "isotope": "2H", "quadrupole_coupling_size_MHz": 0.179, "highest_NQR_line_MHz": 0.147}, "N1": {"Vzz_1e21_V_per_m2": -8.79, "asymmetry": 0.59, "Vzz_axis": "at 48° to its shortest bond (to N)", "isotope": "14N", "quadrupole_coupling_size_MHz": 4.35, "highest_NQR_line_MHz": 3.9}, "N2": {"Vzz_1e21_V_per_m2": -5.81, "asymmetry": 0.8, "Vzz_axis": "at 89° to its shortest bond (to N)", "isotope": "14N", "quadrupole_coupling_size_MHz": 2.87, "highest_NQR_line_MHz": 2.73}, "N3": {"Vzz_1e21_V_per_m2": -8.06, "asymmetry": 0.65, "Vzz_axis": "at 63° to its shortest bond (to N)", "isotope": "14N", "quadrupole_coupling_size_MHz": 3.98, "highest_NQR_line_MHz": 3.63}, "N4": {"Vzz_1e21_V_per_m2": 7.84, "asymmetry": 0.98, "isotope": "14N", "quadrupole_coupling_size_MHz": 3.87, "highest_NQR_line_MHz": 3.86}, "N5": {"Vzz_1e21_V_per_m2": -8.74, "asymmetry": 0.61, "Vzz_axis": "at 58° to its shortest bond (to N)", "isotope": "14N", "quadrupole_coupling_size_MHz": 4.32, "highest_NQR_line_MHz": 3.9}, "N6": {"Vzz_1e21_V_per_m2": -9.1, "asymmetry": 0.47, "Vzz_axis": "at 89° to the line to its nearest atom, an H", "isotope": "14N", "quadrupole_coupling_size_MHz": 4.5, "highest_NQR_line_MHz": 3.9}, "N7": {"Vzz_1e21_V_per_m2": -5.69, "asymmetry": 0.81, "Vzz_axis": "at 89° to its shortest bond (to N)", "isotope": "14N", "quadrupole_coupling_size_MHz": 2.81, "highest_NQR_line_MHz": 2.68}, "N8": {"Vzz_1e21_V_per_m2": -7.1, "asymmetry": 0.88, "Vzz_axis": "at 63° to its shortest bond (to N)", "isotope": "14N", "quadrupole_coupling_size_MHz": 3.51, "highest_NQR_line_MHz": 3.41}, "N9": {"Vzz_1e21_V_per_m2": 7.92, "asymmetry": 0.96, "Vzz_axis": "at 24° to its shortest bond (to N)", "isotope": "14N", "quadrupole_coupling_size_MHz": 3.91, "highest_NQR_line_MHz": 3.88}}}, "structure": {"cell": {"a": 10.015, "b": 11.226, "c": 6.576, "beta": 91.1}, "sites": [["C", "4e", 0.008, 0.119, 0.2595], ["C", "4e", 0.2548, 0.1727, 0.8616], ["C", "4e", 0.3054, 0.5716, 0.9278], ["C", "4e", 0.4857, 0.1877, 0.9787], ["H", "4e", -0.0112, 0.0801, 0.4076], ["H", "4e", 0.0565, 0.0544, 0.1624], ["H", "4e", 0.0848, 0.6496, 0.311], ["H", "4e", 0.2185, 0.5857, 0.8291], ["H", "4e", 0.2744, 0.5402, 0.0767], ["H", "4e", 0.3734, 0.5069, 0.863], ["H", "4e", 0.3797, 0.0345, 0.9308], ["N", "4e", 0.0518, 0.1688, 0.7623], ["N", "4e", 0.0941, 0.2214, 0.2868], ["N", "4e", 0.1532, 0.099, 0.8084], ["N", "4e", 0.2213, 0.2126, 0.35], ["N", "4e", 0.3135, 0.7128, 0.4156], ["N", "4e", 0.3748, 0.1263, 0.9212], ["N", "4e", 0.373, 0.6851, 0.9495], ["N", "4e", 0.4019, 0.6296, 0.46], ["N", "4e", 0.5009, 0.1944, 0.4826]], "relaxed_in": "r²SCAN+rVV10", "starting_structure": "a measured one from the Crystallography Open Database"}, "ground_state": {"method": "r²SCAN+rVV10", "program": "dft", "energy_above_hull_meV_per_atom": 287, "magnetic_order": "none"}, "notes_on_the_results": {"notes": ["By Löwdin's projections, N1's p orbital along the axis of Vzz holds 1.48 electrons, and the two across it 1.06 each on average; N5's p orbital along the axis of Vzz holds 1.47 electrons, and the two across it 1.06 each on average; N6's p orbital along the axis of Vzz holds 1.63 electrons, and the two across it 1.24 each on average. These counts move charge from anions to cations, so they compare only between sites with like neighbours, and to about 0.03 electron. In our tests such counts followed large changes of a gradient, but not always those of about 10%.", "Where the asymmetry is near 1, Vzz's sign and axis say little.", "The remaining notes are on the crystal's structure and ground state.", "Its volume ends 6% smaller than in the measured structure from which it began. The calculation leaves out thermal and zero-point expansion."]}, "run_times": {"this_property": ["r²SCAN+rVV10 single point with electric field gradients (80 atoms, 60 k-points): 23 s on 16 vCPUs (Intel Xeon).", "r²SCAN+rVV10 single point (80 atoms, 60 k-points): 24 s on 16 vCPUs (AMD EPYC).", "Together these used 13 vCPU-minutes."]}}